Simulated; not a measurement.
{"formula": "AgBiVO5", "space_group": "P-1", "property": "band gap and magnetic moments under pressure", "method": {"name": "r²SCAN, from cells of slightly less and more volume with the shape and atoms relaxed, at 0 K", "program": "dft", "known_error": "In our tests of r²SCAN on nine mostly stiff crystals without moments, the gap's dE/d ln V was on average 1.0 eV from the measured one and its dE/dP 7 meV per GPa, though a soft crystal's error per GPa can be many times that, and those tests say nothing of a magnet's slopes."}, "notes": ["The slopes leave out spin–orbit coupling, which can change them.", "The remaining notes are on the crystal's structure and ground state.", "r²SCAN can choose the wrong magnetic order, or give one to a crystal that really has none."], "caution": "Some of these results are doubtful; see the notes after them.", "values": {"gap_slope_with_pressure_meV_per_GPa": -5.1, "gap_slope_with_log_volume_eV": 0.29, "least_direct_gap_slope_with_log_volume_eV": 0.33, "log_moment_slope_with_log_volume": 0.23, "hydrostatic_bulk_modulus_GPa": 56.5}, "structure": {"cell": {"a": 5.496, "b": 6.958, "c": 7.067, "alpha": 103.74, "beta": 113.06, "gamma": 98.73}, "sites": [["Ag", "2i", 0.188, 0.1431, 0.2754], ["Bi", "2i", 0.4087, 0.7455, 0.9878], ["V", "2i", 0.1529, 0.674, 0.3701], ["O", "2i", 0.0741, 0.4194, 0.2075], ["O", "2i", 0.1386, 0.2872, 0.6375], ["O", "2i", 0.2393, 0.9847, 0.9055], ["O", "2i", 0.2858, 0.8436, 0.2625], ["O", "2i", 0.3917, 0.7112, 0.6324]], "relaxed_in": "r²SCAN", "starting_structure": "a calculated one from the Open Quantum Materials Database"}, "ground_state": {"method": "r²SCAN", "program": "dft", "energy_above_hull_meV_per_atom": 56, "band_gap_eV": 0.66, "band_gap_with_spin_orbit_eV": 0.65, "magnetic_order": "antiferromagnetic"}, "notes_on_the_results": {"notes": ["With 2% less and more volume (steps of 0.02 in ln V), and the shape and atoms relaxed, in the same magnetic order, the pressure changes by +1.20 and −1.07 GPa, which is a bulk modulus of 56.5 GPa. Each 1% of volume changes a by 0.46%, b by 0.26% and c by 0.34%, and the angles too.", "The r²SCAN gap changes by −6 meV when squeezed and by +5 meV when stretched, so dE/d ln V is 0.29 eV and dE/dP is −5.1 meV per GPa.", "The least direct gap changes by −7 meV when squeezed and by +6 meV when stretched, so its dE/d ln V is 0.33 eV and its dE/dP is −5.9 meV per GPa.", "The integral of the spin density's size, which is 0.11 μB per atom, changes by −0.46% when squeezed and by +0.46% when stretched, so d ln m/d ln V is 0.23.", "A slope of under 1 eV in the volume is within the method's error, so even its sign is unsure.", "The remaining notes are on the crystal's structure and ground state.", "The ground state's band edges weren't searched for again with spin–orbit coupling, so its gap with that may be too wide.", "Without a U, the gap in r²SCAN of a compound with moments on an open d shell can be several times too narrow."]}, "run_times": {"this_property": ["r²SCAN relaxation in a fixed cell, 11 runs (32 atoms, 100 k-points, spin-polarised): from 57 s (4 steps) to 4.3 min (7 steps) on 16 vCPUs, summing to 22 min.", "r²SCAN single point with band energies, 3 runs (32 atoms, 100 k-points, bands at 44 k-points, spin-polarised): 37 s to 2.0 min each on 16 vCPUs, summing to 3.3 min.", "Together these used 6.9 vCPU-hours."]}}